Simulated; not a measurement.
{"step": "acac* + CH3OH* → Hacac* + CH3O*", "abbreviations": {"Hacac": "acetylacetone (enol), C5H8O2", "acac": "acetylacetonate, C5H7O2"}, "face": "Ni(111)", "about": "Part of a network of reactions for the thermal atomic layer deposition of Ni on itself. The slab was cut from the crystal at rev-vdW-DF2's lattice (a = 3.497 Å), and is 6.1 Å thick, with its lowest 50% of atoms held. It's a magnet in rev-vdW-DF2, with up to 0.7 μB on an atom, and the learned potentials that proposed its structures take no spin. In rev-vdW-DF2's tests of this slab with Cl, CO and an adatom, a finer k-mesh than the energies' moved an energy of adsorption by up to 0.01 eV (0.8%), a wider cell (where the site was the same) by 0.007 eV (0.4%), and more held layers by 0.01 eV (0.6%), where the percentages are of those energies' mean size. r²SCAN+rVV10 makes the clean slab a stronger magnet than rev-vdW-DF2 does (0.81 μB an atom against 0.65), and can stand apart on it: counted from CH₄ and H₂, it puts a C atom 0.48 eV higher, against at most 0.13 on the pure metals without spin.", "method": "Plane-wave PAW DFT in our DFT code. rev-vdW-DF2 made the structures and vibrations, from starts that learned potentials proposed, and r²SCAN+rVV10, optB88-vdW and RPBE are single points on those structures. optB88-vdW is close kin to rev-vdW-DF2, so their agreement shows little, and RPBE has no dispersion, so it binds large fragments too weakly. A star marks what is adsorbed. Each fragment is alone in its cell on a clean face, where a film that grows is crowded and rough. Energies are electronic, with no zero-point energy unless they say so. The slab is Ni64, with its lowest 32 atoms held, in a cell of 0.85 nm² by 22.5 Å, with a dipole correction. Its k-mesh is 2×2 shifted for structures and 3×3 shifted for energies, which are extrapolated from a Gaussian smearing of 0.2 eV. Each energy had a search for lower electronic states. rev-vdW-DF2's also tested for a magnet, and the other methods have spin only where it found one. Wavenumbers are with the slab held still, so by the reduced mass the stretch of a bond to one of its atoms is too low, by up to about half where that atom is much the lighter. Reactants and products are each at their lowest found, and apart, from runs that aren't among those timed here. Atoms count as bonded within 1.22 times the sum of their covalent radii plus 0.1 Å, and hollows of different stacking aren't told apart.", "search": "The learned potential PET-MAD began 18 scans and 40 guesses with the bonds half made, and refined the lowest, which it also tried at 24 other places. Another learned potential climbed from 32 copies of the lowest tops. DFT tried 3 of the lowest paths, and a lower one may exist. Moves between sites and conformers are taken to be faster than the step. One calculator jumped between all these structures, which is the likely cause of any warning on its trajectory's energy.", "known_errors": ["Against 15 barriers of small molecules on Ru, Rh, Ir and NiAl, derived from measurements (three are those of functionals that match molecular beams, one of them RPBE), the mean absolute error was 0.41 eV (46% of the mean size) in rev-vdW-DF2, 0.50 (55%) in r²SCAN+rVV10, 0.35 (39%) in optB88-vdW and 0.16 (18%) in RPBE. On average rev-vdW-DF2 put the 7 from the gas 0.56 eV (77%) too low, the 5 splittings on the surface 0.29 eV (31%) too low and the 3 recombinations 0.28 eV (22%) too high. In rev-vdW-DF2, 29 differences between them of over 0.2 eV (0.87 on average) were 58% off, and 86% had the right sign. So rev-vdW-DF2 missed our pass mark (0.2 eV and 25%, with differences under 50% off and 85% right in sign). RPBE met it. Trends between faces are barely tested. No measured case had a halogen, a precursor or a large ligand, or was on Mo or a silicide.", "A random 162 steps were searched again on PET-MAD alone, about three times as hard and from another seed. In rev-vdW-DF2 its top was over 0.1 eV lower (about 14% of a typical barrier) in 24, and that much higher in 11. Only 10 of the lower ones were converged saddles that lead to the products, and those were at most 0.5 eV lower.", "As a test of the program alone, VASP made r²SCAN+rVV10 single points on the same structures for 1099 steps of smaller fragments without spin. Its barriers differed from our DFT code's by a mean 0.004 eV (0.6% of their mean size), and by at most 0.03."], "outcome": "The top is a saddle that was converged on DFT's forces, with a negative curvature along its mode. DFT relaxations from its two sides gave the structures before and after it. Those could stop at 0.05 eV/Å, so either may be a shelf and no true minimum.", "top_above_the_reactants_eV": {"rev-vdW-DF2": 0.16, "r²SCAN+rVV10": 0.15, "optB88-vdW": 0.17, "RPBE": 0.44, "range": "0.29 eV, 126% of their mean size (0.02 eV without RPBE)"}, "reaction_energy_eV": {"rev-vdW-DF2": -0.12, "r²SCAN+rVV10": -0.11, "optB88-vdW": -0.12, "RPBE": -0.02, "range": "0.10 eV, of values near zero (0.01 eV without RPBE)", "signs": "too near zero to tell"}, "rates": {"about": "By transition-state theory, at kT/h over the highest in free energy of the top and the two sides, with no tunnelling, diffusion or count of equivalent paths. Where two fragments meet, a constant is per site, and is to be multiplied by both coverages. The adsorbate's atoms vibrate harmonically on a rigid slab, with imaginary modes and those under 50 cm⁻¹ raised to that, which understates the entropy of what is loosely bound.", "°C": [200, 300, 400], "forward": {"rev-vdW-DF2_zero_point_change_to_the_top_eV": -0.13, "rev-vdW-DF2_prefactor_over_the_top_at_300_°C_per_s": "9.0e+11", "log10_rate_constant_per_s": {"rev-vdW-DF2": [11.7, 11.7, 11.8], "r²SCAN+rVV10": [11.8, 11.8, 11.9], "optB88-vdW": [11.6, 11.6, 11.7], "RPBE": [8.7, 9.3, 9.7], "range": [3.1, 2.5, 2.2], "range_without_RPBE": [0.2, 0.2, 0.2]}}, "backward": {"rev-vdW-DF2_zero_point_change_to_the_top_eV": -0.14, "rev-vdW-DF2_prefactor_over_the_top_at_300_°C_per_s": "3.8e+12", "log10_rate_constant_per_s": {"rev-vdW-DF2": [11.0, 11.3, 11.5], "r²SCAN+rVV10": [11.3, 11.5, 11.7], "optB88-vdW": [11.0, 11.3, 11.5], "RPBE": [9.1, 9.7, 10.2], "range": [2.2, 1.8, 1.5], "range_without_RPBE": [0.3, 0.2, 0.2]}}}, "in_rev-vdW-DF2": {"apart": {"acac*": "C to 1 Ni (×2); O to 2 Ni (×2); C to 2 Ni", "CH3OH*": "O to 1 Ni", "Hacac*": "C to 1 Ni (×2); O to 2 Ni; C to 2 Ni", "CH3O*": "O to 3 Ni"}, "along_the_path": {"before": {"eV_against_the_top_on_the_structures_mesh": -0.2, "parting_O19–H20_Å": 1.0, "forming_O6–H20_Å": 1.61, "bonded": "C to 1 Ni (×2); O to 1 Ni (×3); C to 3 Ni"}, "top": {"eV_against_the_top_on_the_structures_mesh": 0.0, "parting_O19–H20_Å": 1.21, "forming_O6–H20_Å": 1.2, "bonded": "C to 1 Ni (×2); O to 1 Ni (×2); C to 3 Ni; O to 2 Ni"}, "after": {"eV_against_the_top_on_the_structures_mesh": -0.02, "parting_O19–H20_Å": 1.42, "forming_O6–H20_Å": 1.06, "bonded": "C to 1 Ni (×2); O to 1 Ni (×2); C to 3 Ni; O to 2 Ni"}}, "at_the_top": {"bonds_to_the_slab_Å": {"C5–Ni(s)": [2.01], "O6–Ni(s)": [2.07], "C7–Ni(s)": [2.11, 2.31, 2.34], "C9–Ni(s)": [2.08], "O14–Ni(s)": [1.91], "O19–Ni(s)": [2.07, 2.1]}, "own_bonds_Å": {"C1–C5": 1.51, "C5–O6": 1.38, "C5–C7": 1.46, "C7–C9": 1.48, "C9–C10": 1.51, "C9–O14": 1.32, "C15–O19": 1.44, "O6–H20": 1.2, "O19–H20": 1.21}, "bader_charge_e": -1.02, "bader_charges_e": {"C1": 0.02, "C5": 0.46, "O6": -1.09, "C7": -0.2, "C9": 0.61, "C10": 0.01, "O14": -1.05, "C15": 0.46, "O19": -1.09}, "work_function_eV": {"clean": 5.33, "with_it": 4.06}, "d_band_centre_of_the_bonded_atoms_when_clean_eV": -1.46, "moment_of_the_cell_μB": {"clean": 41.45, "with_it": 40.57}, "largest_move_of_a_slab_atom_Å": 0.12, "wavenumbers_cm-1": "452i 89 94 102 105 117 143 161 169 185 217 236 242 252 273 293 322 354 405 437 516 533 559 653 751 853 883 961 976 982 990 1001 1086 1130 1133 1181 1235 1244 1279 1338 1342 1378 1408 1413 1415 1418 1420 1422 1431 1515 2762 2893 2896 2909 2964 2981 2988 3011 3023 3065", "structure_Å": "C1 0.00 0.00 2.98; H2 0.36 0.16 4.01; H3 -0.85 0.67 2.80; H4 -0.35 -1.04 2.89; C5 1.13 0.27 2.02; O6 1.63 1.56 2.04; C7 2.13 -0.77 1.77; H8 1.75 -1.81 1.97; C9 3.58 -0.68 2.03; C10 4.18 0.35 2.96; H11 5.26 0.45 2.74; H12 3.70 1.33 2.88; H13 4.07 -0.02 3.99; O14 4.26 -1.80 1.93; C15 -0.90 3.72 2.80; H16 -1.14 2.92 3.52; H17 -0.36 4.53 3.29; H18 -1.84 4.12 2.38; O19 -0.09 3.18 1.74; H20 0.75 2.38 2.08; Ni(s) 0.63 -0.07 0.10; Ni(s) 1.95 2.02 0.05; Ni(s) 1.82 -2.24 0.01; Ni(s) 3.19 -0.13 0.06; Ni(s) 4.38 -2.25 0.08; Ni(s) -0.66 2.08 0.04; Ni(s) 0.65 4.18 0.09"}}, "run_times": ["a search for a fragment's poses with the learned potential PET-MAD (78 atoms): 692 s on 16 vCPUs (AMD EPYC).", "a search for a step's saddles with the learned potential PET-MAD (84 atoms): 1,704 s on 16 vCPUs (AMD EPYC).", "rev-vdW-DF2 search for a saddle and its ends in our DFT code, with the learned potential PET-MAD choosing the steps, 2 runs (84 atoms): 986 to 1,224 s each on 16 vCPUs (AMD EPYC, Intel Xeon).", "rev-vdW-DF2 relaxation of a slab in our DFT code (64 atoms): 78 s on 16 vCPUs (AMD EPYC).", "rev-vdW-DF2 single point on a slab in our DFT code, with a search for lower electronic states, 3 runs (64 to 84 atoms): 145 to 311 s each on 16 vCPUs (AMD EPYC, Intel Xeon).", "r²SCAN+rVV10 single point on a slab in our DFT code, with a search for lower electronic states, 2 runs (64 to 84 atoms): 550 to 1,264 s each on 16 vCPUs (Intel Xeon).", "optB88-vdW single point on a slab in our DFT code, with a search for lower electronic states, 2 runs (64 to 84 atoms): 158 to 346 s each on 16 vCPUs (AMD EPYC, Intel Xeon).", "RPBE single point on a slab in our DFT code, with a search for lower electronic states, 2 runs (64 to 84 atoms): 188 to 316 s each on 16 vCPUs (AMD EPYC, Intel Xeon).", "searches for saddles and their ends with a learned potential, and not DFT (84 atoms): 30 s on one shared H100.", "rev-vdW-DF2 force constants of an adsorbate by finite differences in our DFT code, 4 runs (84 atoms): 646 to 1,072 s each on 16 vCPUs (AMD EPYC)."]}